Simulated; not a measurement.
{"molecule": "Nb(NtBu)H", "what": "How (tert-butylimido)hydridoniobium ionises, takes up an electron and breaks into ions, in the gas", "formula": "C4H10NNb", "ligands": {"NtBu": "tert-butylimido"}, "about": "Each species is calculated as one molecule in vacuum, in its lowest form found. Molecules are chosen to fill series, and some have never been made.", "series": ["The ions of M(NtBu)H, in the gas", "The ions of Nb(NtBu)X, in the gas", "The ions of Nb(NtBu)Hₙ, in the gas", "Ions by the loss of NtBu from M(NtBu)H, in the gas", "Ions by the loss of NtBu from Nb(NtBu)X, in the gas", "Ions by the loss of NtBu from Nb(NtBu)Hₙ, in the gas", "Ions by the loss of H from M(NtBu)H, in the gas", "Ions by the loss of X from Nb(NtBu)X, in the gas", "Ions by the loss of H from Nb(NtBu)Hₙ, in the gas"], "method": {"program": "PySCF 2.15.1, with density fitting. Our own code converges most of its orbitals, by direct minimisation, moves the atoms, and does some of its sums in a faster order.", "structures": "Relaxed in ωB97X-D3(BJ) and def2-TZVP (def2-SVP on C and H past 12 atoms), with core potentials beyond Kr, and with diffuse s and p functions for an anion. Differences of its forces gave the harmonic vibrations. Hirshfeld's charges and spins rest on spherical, spin-restricted Hartree–Fock atoms in their ground configurations, with fractional fillings.", "search": "A neutral's shapes, conformers and spins were searched with the learned potential OrbMol-v2, and then with DFT. Each ion was relaxed in its likely spins, first in def2-SVP, from the neutral's structure, from forms that the potential proposed and, with up to 8 atoms, from stretched and bent ones. It's the lowest form that any start reached, even if its bonds changed. Other isomers weren't searched for, and may lie lower.", "energies": "Differences of single points on those structures, with all electrons and scalar relativity (X2C), in x2c-TZVPPall with diffuse s, p and d functions (on H, x2c-TZVPall with a diffuse s). Each electronic state is the lowest found in ωB97X-D3(BJ), and the other methods start from it. Open shells are unrestricted, and so is a singlet where that was found to lower it. The main method is ωB97M-V, whose VV10 term is added after convergence, and B2GP-PLYP is a double hybrid. Each species has the spin that is lowest in ωB97M-V, unless all three other functionals put another lower. PBE0, and r²SCAN more so, tend to spread a hole or an extra electron too widely, which makes such ions too stable. An anion counts only if it holds its electron, in ωB97M-V and at its own structure, since the energy of one that doesn't depends on the basis.", "CCSD(T)": "On BHandHLYP's determinant of the same state, in x2c-QZVPPall with diffuse s to f functions (on H, x2c-TZVPPall with diffuse s and p). The empty orbitals are cut to the natural ones with fillings over about 10⁻⁴, and MP2 adds the rest. The valence is correlated, with the outer core of groups 1 to 12 and the filled d shell of groups 13 and 14. It isn't extrapolated to a complete basis.", "shared_terms": "Every method's value includes the same spin–orbit shift, from two-component X2C with Boettger's screening, in a split-valence basis, with 30% exact and 70% non-collinear Slater exchange, whose spin part is scaled where a transition metal's spin would otherwise change. In tests that scaling itself lowered a state by up to 0.14 eV (2% of an ionisation energy), and which states had it isn't recorded. The shift can also miss much of a degenerate level's lowering, which matters most in small radicals of heavy metals. Adiabatic values and thresholds are for 0 K, with the same unscaled zero-point energies. Vertical ones have none. An affinity is positive where the anion lies below the neutral."}, "checks_against_measurements": ["On 24 measured vertical ionisation energies of transition metals' compounds (d⁰ and d¹⁰ halides and oxides, metallocenes and two carbonyls), ωB97M-V is off by a mean of 0.22 eV (2.3%), which passes the limit of 5% that was set beforehand, as do its trends. It had no case like this one, so this counts as unchecked.", "On 23 measured adiabatic ionisation energies of transition metals' compounds (small oxides, carbonyls, Cp compounds and three monofluorides), ωB97M-V is off by a mean of 0.22 eV (2.9%), which passes the limit of 5% that was set beforehand, as do its trends. It had no case like this one, so this counts as unchecked.", "On 36 measured adiabatic electron affinities of transition metals' compounds (mostly oxides and carbonyls, with only two halides), ωB97M-V is off by a mean of 0.20 eV (9.8%), which passes the limit of 12% that was set beforehand, as do its trends. It had no case like this one, so this counts as unchecked.", "On 14 measured vertical detachment energies (two thirds of them of metal halides' closed-shell anions), ωB97M-V is off by a mean of 0.13 eV (2.7%), but that is too few to judge. It gave no value for 1 more. Its mean signed error is -2.0%, and its largest is 0.22 eV. Its differences between related molecules are 17% off, and 5 of the 5 that are clearly not zero have the right sign. The other methods' mean errors are PBE0-D3(BJ) 11.1% on 14, r²SCAN-D4 15.0% on 14, B2GP-PLYP-D3(BJ) 5.4% on 14, CCSD(T) 1.2% on 14.", "On 16 measured thresholds of dissociative ionisation (of halomethanes, three hydrides and three carbonyls), ωB97M-V is off by a mean of 0.25 eV (2.1%), which passes the limit of 3% that was set beforehand, as do its trends. It had no case like this one, so this counts as unchecked.", "Vertical affinities and the other thresholds have no check of their own."], "check_of_the_search": "120 of these molecules, of up to 25 atoms, were drawn at random and calculated again from other starts, with twice the search. Of 63 main-group ones, 59 kept their ionisation energies and adiabatic affinity within 0.05 eV (about 0.5% of an ionisation energy), and in 1 a value changed by over 0.2 eV or only one search found the ion. Of 57 with a transition metal, 54 kept their ionisation energies and adiabatic affinity within 0.05 eV (about 0.5% of an ionisation energy), and in none a value changed by over 0.2 eV or only one search found the ion.", "check_in_a_second_code": "Psi4 1.11 repeated ωB97M-V's single points for 56 small molecules drawn at random, from its own first guess and with no search for the electronic state. Of 99 adiabatic ionisation energies and affinities, 88 agree within 0.02 eV (about 0.2% of an ionisation energy, or 1% of an affinity), and 9 differ by over 0.1 eV. In 8 of those Psi4's total energies are the higher, as they would be if it stopped in a higher state. The median difference is 0.3 meV. ", "doubts": ["Some of these results are doubtful; see the notes after them."], "ionisation": {"vertical_ionisation_energy": {"eV": {"ωB97M-V": 6.6, "PBE0-D3(BJ)": 6.66, "r²SCAN-D4": 6.69, "B2GP-PLYP-D3(BJ)": 6.6, "CCSD(T)": 6.59}, "agreement": "They agree on its sign, and span 0.10 eV (2% of ωB97M-V's).", "of_which_eV": {"spin–orbit": -0.01}}, "adiabatic_ionisation_energy": {"eV": {"ωB97M-V": 6.51, "PBE0-D3(BJ)": 6.57, "r²SCAN-D4": 6.62, "B2GP-PLYP-D3(BJ)": 6.46, "CCSD(T)": 6.54}, "agreement": "They agree on its sign, and span 0.16 eV (2% of ωB97M-V's).", "of_which_eV": {"zero-point": 0.03, "spin–orbit": -0.01}}, "the_ion's_relaxation_from_the_neutral's_structure_in_ωB97M-V_eV": -0.11, "the_orbital_that_is_emptied_in_ωB97M-V": {"percent_on": {"Nb 4d": 54, "Nb 5s": 40, "beyond the free atoms' filled and partly filled shells": 4}, "rms_radius_Å": 1.7, "without_that_electron_it_is_a": "doublet"}}, "attachment": {"vertical_electron_affinity": {"eV": {"ωB97M-V": 0.65, "PBE0-D3(BJ)": 0.59, "r²SCAN-D4": 0.58, "B2GP-PLYP-D3(BJ)": 0.54, "CCSD(T)": 0.77}, "agreement": "They agree on its sign, and span 0.23 eV (35% of ωB97M-V's).", "of_which_eV": {"spin–orbit": 0.01}}, "adiabatic_electron_affinity": {"eV": {"ωB97M-V": 0.81, "PBE0-D3(BJ)": 0.78, "r²SCAN-D4": 0.78, "B2GP-PLYP-D3(BJ)": 0.64, "CCSD(T)": 0.81}, "agreement": "They agree on its sign, and span 0.17 eV (21% of ωB97M-V's).", "of_which_eV": {"zero-point": 0.07, "spin–orbit": 0.0}}, "anion's_vertical_detachment_energy": {"eV": {"ωB97M-V": 1.13, "PBE0-D3(BJ)": 1.16, "r²SCAN-D4": 1.15, "B2GP-PLYP-D3(BJ)": 1.0, "CCSD(T)": 1.11}, "agreement": "They agree on its sign, and span 0.16 eV (14% of ωB97M-V's).", "of_which_eV": {"spin–orbit": -0.01}}, "the_ion's_relaxation_from_the_neutral's_structure_in_ωB97M-V_eV": -0.09, "the_extra_electron's_orbital_in_the_relaxed_anion_in_ωB97M-V": {"percent_on": {"Nb 4d": 65, "Nb 5s": 14, "N 2p": 5, "H 1s": 5, "beyond the free atoms' filled and partly filled shells": 11}, "rms_radius_Å": 1.8, "without_that_electron_it_is_a": "triplet"}}, "breaking": {"a_threshold_is": "The least energy that an electron has to bring, for two parts at rest in their lowest forms. An ion can appear later than that, since no barrier or rate of breaking is calculated, and attachment happens only at the molecule's resonances, which aren't calculated either. A negative threshold means that the step gives out energy. To break a bond into neutrals or an ion pair, an electron usually has to excite the molecule first, which can take several eV more than the energy given. Only the breaks that are listed were calculated, and another, such as one within a ligand or the loss of H2 or HX, may need less.", "breaks": [{"parts": [{"species": "NbH", "name": "niobium monohydride", "spins": {"NbH": "quintet", "NbH⁺": "quartet", "NbH⁻": "quartet"}, "in_ωB97M-V_eV": {"adiabatic ionisation energy": 6.92, "adiabatic electron affinity": 0.72}}, {"species": "NtBu", "name": "tert-butylnitrene", "spins": {"NtBu": "triplet", "NtBu⁺": "doublet", "NtBu⁻": "doublet"}, "in_ωB97M-V_eV": {"adiabatic ionisation energy, to NtBu⁺ (rearranged)": 6.0, "adiabatic electron affinity": 0.28}, "notes": ["NtBu⁺ has 1 stretched or broken C–C bond (2.60 Å) and 1 new C–N contact at a bonding distance (1.42 Å)."]}], "thresholds": [{"bond dissociation energy at 0 K": "Nb(NtBu)H → NbH + NtBu", "eV": {"ωB97M-V": 5.27, "PBE0-D3(BJ)": 5.23, "r²SCAN-D4": 5.24, "B2GP-PLYP-D3(BJ)": 5.74, "CCSD(T)": 5.69}, "agreement": "They agree on its sign, and span 0.51 eV (10% of ωB97M-V's).", "of_which_eV": {"zero-point": -0.13, "spin–orbit": -0.02}}, {"dissociative ionisation": "e⁻ + Nb(NtBu)H → NbH⁺ + NtBu + 2 e⁻", "eV": {"ωB97M-V": 12.19, "PBE0-D3(BJ)": 12.37, "r²SCAN-D4": 12.51, "B2GP-PLYP-D3(BJ)": 12.72, "CCSD(T)": 12.74}, "agreement": "They agree on its sign, and span 0.55 eV (5% of ωB97M-V's).", "of_which_eV": {"zero-point": -0.12, "spin–orbit": -0.02}, "dissociation_energy_of_Nb(NtBu)H⁺_into_these_in_ωB97M-V_eV": 5.68}, {"dissociative ionisation": "e⁻ + Nb(NtBu)H → NbH + NtBu⁺ (rearranged) + 2 e⁻", "eV": {"ωB97M-V": 11.27, "PBE0-D3(BJ)": 11.15, "r²SCAN-D4": 11.15, "B2GP-PLYP-D3(BJ)": 11.75, "CCSD(T)": 11.84}, "agreement": "They agree on its sign, and span 0.69 eV (6% of ωB97M-V's).", "of_which_eV": {"zero-point": -0.13, "spin–orbit": -0.02}, "dissociation_energy_of_Nb(NtBu)H⁺_into_these_in_ωB97M-V_eV": 4.76}, {"dissociative attachment": "e⁻ + Nb(NtBu)H → NbH⁻ + NtBu", "eV": {"ωB97M-V": 4.55, "PBE0-D3(BJ)": 4.7, "r²SCAN-D4": 4.72, "B2GP-PLYP-D3(BJ)": 5.13, "CCSD(T)": 4.86}, "agreement": "They agree on its sign, and span 0.58 eV (13% of ωB97M-V's).", "of_which_eV": {"zero-point": -0.15, "spin–orbit": -0.06}, "dissociation_energy_of_Nb(NtBu)H⁻_into_these_in_ωB97M-V_eV": 5.36}, {"dissociative attachment": "e⁻ + Nb(NtBu)H → NbH + NtBu⁻", "eV": {"ωB97M-V": 4.99, "PBE0-D3(BJ)": 5.03, "r²SCAN-D4": 4.96, "B2GP-PLYP-D3(BJ)": 5.5, "CCSD(T)": 5.37}, "agreement": "They agree on its sign, and span 0.54 eV (11% of ωB97M-V's).", "of_which_eV": {"zero-point": -0.21, "spin–orbit": -0.02}, "dissociation_energy_of_Nb(NtBu)H⁻_into_these_in_ωB97M-V_eV": 5.8}, {"ion pair": "e⁻ + Nb(NtBu)H → NbH⁻ + NtBu⁺ (rearranged) + e⁻", "eV": {"ωB97M-V": 10.56, "PBE0-D3(BJ)": 10.62, "r²SCAN-D4": 10.62, "B2GP-PLYP-D3(BJ)": 11.13, "CCSD(T)": 11.0}, "agreement": "They agree on its sign, and span 0.57 eV (5% of ωB97M-V's).", "of_which_eV": {"zero-point": -0.15, "spin–orbit": -0.06}}]}, {"parts": [{"species": "Nb(NtBu)", "name": "(tert-butylimido)niobium", "spins": {"Nb(NtBu)": "quartet", "Nb(NtBu)⁺": "triplet", "Nb(NtBu)⁻": "triplet"}, "in_ωB97M-V_eV": {"adiabatic ionisation energy": 6.26, "adiabatic electron affinity": 0.93}}, {"species": "H", "name": "hydrogen atom", "spins": {"H": "doublet", "H⁺": "singlet", "H⁻": "singlet"}, "in_ωB97M-V_eV": {"adiabatic ionisation energy": 13.45, "adiabatic electron affinity": 0.76}}], "thresholds": [{"bond dissociation energy at 0 K": "Nb(NtBu)H → Nb(NtBu) + H", "eV": {"ωB97M-V": 2.89, "PBE0-D3(BJ)": 2.68, "r²SCAN-D4": 2.76, "B2GP-PLYP-D3(BJ)": 2.81, "CCSD(T)": 2.85}, "agreement": "They agree on its sign, and span 0.21 eV (7% of ωB97M-V's).", "of_which_eV": {"zero-point": -0.15, "spin–orbit": 0.0}}, {"dissociative ionisation": "e⁻ + Nb(NtBu)H → Nb(NtBu)⁺ + H + 2 e⁻", "eV": {"ωB97M-V": 9.15, "PBE0-D3(BJ)": 9.16, "r²SCAN-D4": 9.24, "B2GP-PLYP-D3(BJ)": 9.2, "CCSD(T)": 9.32}, "agreement": "They agree on its sign, and span 0.17 eV (2% of ωB97M-V's).", "of_which_eV": {"zero-point": -0.14, "spin–orbit": 0.0}, "dissociation_energy_of_Nb(NtBu)H⁺_into_these_in_ωB97M-V_eV": 2.64}, {"dissociative ionisation": "e⁻ + Nb(NtBu)H → Nb(NtBu) + H⁺ + 2 e⁻", "eV": {"ωB97M-V": 16.34, "PBE0-D3(BJ)": 16.32, "r²SCAN-D4": 16.37, "B2GP-PLYP-D3(BJ)": 16.38, "CCSD(T)": 16.45}, "agreement": "They agree on its sign, and span 0.13 eV (1% of ωB97M-V's).", "of_which_eV": {"zero-point": -0.15, "spin–orbit": 0.0}, "dissociation_energy_of_Nb(NtBu)H⁺_into_these_in_ωB97M-V_eV": 9.83}, {"dissociative attachment": "e⁻ + Nb(NtBu)H → Nb(NtBu)⁻ + H", "eV": {"ωB97M-V": 1.97, "PBE0-D3(BJ)": 1.98, "r²SCAN-D4": 2.07, "B2GP-PLYP-D3(BJ)": 2.04, "CCSD(T)": 1.79}, "agreement": "They agree on its sign, and span 0.28 eV (14% of ωB97M-V's).", "of_which_eV": {"zero-point": -0.17, "spin–orbit": 0.0}, "dissociation_energy_of_Nb(NtBu)H⁻_into_these_in_ωB97M-V_eV": 2.77}, {"dissociative attachment": "e⁻ + Nb(NtBu)H → Nb(NtBu) + H⁻", "eV": {"ωB97M-V": 2.13, "PBE0-D3(BJ)": 2.1, "r²SCAN-D4": 2.09, "B2GP-PLYP-D3(BJ)": 2.3, "CCSD(T)": 2.13}, "agreement": "They agree on its sign, and span 0.21 eV (10% of ωB97M-V's).", "of_which_eV": {"zero-point": -0.15, "spin–orbit": 0.0}, "dissociation_energy_of_Nb(NtBu)H⁻_into_these_in_ωB97M-V_eV": 2.94}, {"ion pair": "e⁻ + Nb(NtBu)H → Nb(NtBu)⁺ + H⁻ + e⁻", "eV": {"ωB97M-V": 8.39, "PBE0-D3(BJ)": 8.58, "r²SCAN-D4": 8.56, "B2GP-PLYP-D3(BJ)": 8.69, "CCSD(T)": 8.6}, "agreement": "They agree on its sign, and span 0.30 eV (4% of ωB97M-V's).", "of_which_eV": {"zero-point": -0.14, "spin–orbit": 0.0}}]}], "notes": ["In ωB97M-V the lowest dissociative ionisation here is e⁻ + Nb(NtBu)H → Nb(NtBu)⁺ + H + 2 e⁻, at 9.15 eV. It's the lowest in the other methods too.", "In ωB97M-V the lowest dissociative attachment here is e⁻ + Nb(NtBu)H → Nb(NtBu)⁻ + H, at 1.97 eV. It's the lowest in the other methods too."]}, "structures": [{"species": "Nb(NtBu)H", "spin": "triplet", "⟨S²⟩_in_ωB97M-V": 2.02, "spins_relaxed": ["singlet", "triplet"], "electronic_energies_of_other_low_spins_over_this_one_eV": {"singlet": {"ωB97M-V": 0.27, "PBE0-D3(BJ)": 0.29, "r²SCAN-D4": 0.21, "B2GP-PLYP-D3(BJ)": 0.21, "note": "This is a mixture of spins (⟨S²⟩ is 0.97 in ωB97M-V), so the pure singlet's gap may differ much. It's probably about twice as large."}}, "starts_relaxed": {"by the learned potential": 66, "by DFT": 4}, "in_ωB97X-D3(BJ)": {"parts": [{"part": "Nb", "count": 1, "Hirshfeld_charge_e": 0.46, "Hirshfeld_spin": 2.03}, {"part": "NtBu", "count": 1, "distances_Å": {"Nb–N": 1.726}, "Hirshfeld_charge_e": -0.26, "Hirshfeld_spin": -0.05}, {"part": "H", "count": 1, "distances_Å": {"Nb–H": 1.795}, "Hirshfeld_charge_e": -0.2, "Hirshfeld_spin": 0.02}], "angles_degrees": {"H–Nb–N": [103]}, "zero_point_energy_eV": 3.593, "atoms_Å": "Nb 0.000 0.000 0.000; C -3.624 0.091 1.406; C -2.725 1.266 0.997; C -3.322 2.001 -0.210; C -2.539 2.233 2.175; N -1.430 0.742 0.620; H -3.183 -0.452 2.256; H -3.733 -0.613 0.566; H -4.624 0.449 1.699; H -2.664 2.828 -0.518; H -4.314 2.414 0.037; H -3.429 1.310 -1.060; H -2.089 1.710 3.033; H -3.509 2.652 2.490; H -1.877 3.064 1.888; H -0.620 -1.003 -1.354"}}, {"species": "Nb(NtBu)H⁺", "spin": "doublet", "⟨S²⟩_in_ωB97M-V": 0.76, "spins_relaxed": ["doublet", "quartet"], "starts_relaxed": {"by the learned potential": 28, "by DFT": 4}, "in_ωB97X-D3(BJ)": {"parts": [{"part": "Nb", "count": 1, "Hirshfeld_charge_e": 1.09, "Hirshfeld_spin": 1.06}, {"part": "NtBu", "count": 1, "distances_Å": {"Nb–N": 1.69}, "Hirshfeld_charge_e": 0.04, "Hirshfeld_spin": -0.08}, {"part": "H", "count": 1, "distances_Å": {"Nb–H": 1.737}, "Hirshfeld_charge_e": -0.13, "Hirshfeld_spin": 0.02}], "angles_degrees": {"H–Nb–N": [95]}, "zero_point_energy_eV": 3.62, "atoms_Å": "Nb 0.000 0.000 0.000; C -1.387 1.810 3.115; C -1.930 1.842 1.682; C -3.311 1.183 1.592; C -1.945 3.265 1.115; N -1.016 1.043 0.857; H -1.343 0.778 3.495; H -2.053 2.392 3.769; H -0.382 2.256 3.168; H -4.025 1.749 2.209; H -3.276 0.148 1.964; H -3.682 1.181 0.556; H -2.303 3.274 0.074; H -2.623 3.890 1.715; H -0.942 3.717 1.153; H -0.321 -1.389 0.992"}}, {"species": "Nb(NtBu)H⁻", "spin": "quartet", "⟨S²⟩_in_ωB97M-V": 3.77, "spins_relaxed": ["doublet", "quartet"], "electronic_energies_of_other_low_spins_over_this_one_eV": {"doublet": {"ωB97M-V": 0.05, "PBE0-D3(BJ)": 0.1, "r²SCAN-D4": 0.1, "B2GP-PLYP-D3(BJ)": 0.0, "note": "This is a mixture of spins (⟨S²⟩ is 1.27 in ωB97M-V), so the pure doublet's gap may differ much."}}, "starts_relaxed": {"by the learned potential": 48, "by DFT": 6}, "in_ωB97X-D3(BJ)": {"parts": [{"part": "Nb", "count": 1, "Hirshfeld_charge_e": -0.1, "Hirshfeld_spin": 2.95}, {"part": "NtBu", "count": 1, "distances_Å": {"Nb–N": 1.796}, "Hirshfeld_charge_e": -0.6, "Hirshfeld_spin": 0.01}, {"part": "H", "count": 1, "distances_Å": {"Nb–H": 1.947}, "Hirshfeld_charge_e": -0.31, "Hirshfeld_spin": 0.04}], "angles_degrees": {"H–Nb–N": [131]}, "zero_point_energy_eV": 3.519, "atoms_Å": "Nb 0.000 0.000 0.000; C 0.326 3.576 -1.435; C -0.634 2.479 -1.937; C -2.086 2.971 -1.791; C -0.343 2.193 -3.423; N -0.456 1.280 -1.175; H 0.215 4.518 -2.005; H 1.367 3.227 -1.524; H 0.132 3.780 -0.370; H -2.305 3.172 -0.730; H -2.779 2.186 -2.134; H -2.269 3.893 -2.374; H -1.019 1.403 -3.786; H -0.475 3.096 -4.049; H 0.691 1.829 -3.535; H 1.183 0.050 1.546"}}], "notes_on_the_results": {"doubts": ["ωB97M-V is 0.57 eV from CCSD(T) for e⁻ + Nb(NtBu)H → NbH + NtBu⁺ (rearranged) + 2 e⁻ (and over 0.35 eV for 4 more thresholds), so the main value is unsure.", "CCSD(T) is unsure, since its triples move it by 0.73 eV for e⁻ + Nb(NtBu)H → NbH⁺ + NtBu + 2 e⁻ (and over 0.6 eV for 1 more threshold).", "The doublet of Nb(NtBu)H⁻ lies too close to its quartet to be sure of its spin.", "The methods disagree on the spin of NbH⁻: the sextet is lower in PBE0-D3(BJ) and r²SCAN-D4, by up to 0.25 eV. The relaxed NbH⁻ is taken as the quartet in every method.", "In the reference determinant of B2GP-PLYP-D3(BJ), NbH⁻ is a mixture of spins (⟨S²⟩ is 4.09, against 3.75 for a pure quartet), which makes B2GP-PLYP-D3(BJ) less sure.", "In the reference determinant of CCSD(T), Nb(NtBu)⁻ is a mixture of spins (⟨S²⟩ is 2.29, against 2.00 for a pure triplet), which makes CCSD(T) and B2GP-PLYP-D3(BJ) less sure.", "In ωB97M-V, Nb(NtBu)H⁻ at the neutral's structure is a mixture of spins (⟨S²⟩ is 1.23, against 0.75 for a pure doublet), and no energy is corrected for that."]}, "run_times": ["search over shapes, conformers and spins, with the learned potential OrbMol-v2, 4 runs (2 to 16 atoms): 9 to 49 s each on 4 vCPUs (AMD EPYC, Intel Xeon).", "ωB97X-D3(BJ) relaxations of a neutral species, with its vibrations, and its single points in four functionals and with spin–orbit coupling, and its ions at that structure, its Hartree–Fock orbitals and its dipole in small fields, in PySCF, 2 runs (15 to 16 atoms): 1,207 to 1,396 s each on 8 vCPUs (AMD EPYC).", "CCSD(T) in a quadruple-zeta basis, in PySCF, 12 runs (15 to 16 atoms): 3,268 to 6,071 s each on 16 vCPUs (AMD EPYC, Intel Xeon).", "search over the ions' shapes, conformers and spins, with the learned potential OrbMol-v2, 3 runs (14 to 16 atoms): 80 to 147 s each on 4 vCPUs (AMD EPYC).", "ωB97X-D3(BJ) relaxations of a cation, with its vibrations, and its single points in four functionals and with spin–orbit coupling, in PySCF, 2 runs (15 to 16 atoms): 623 to 948 s each on 8 vCPUs (AMD EPYC).", "ωB97X-D3(BJ) relaxations of an anion, with its vibrations, and its single points in four functionals and with spin–orbit coupling, in PySCF, 2 runs (15 to 16 atoms): 925 to 1,949 s each on 8 vCPUs (AMD EPYC).", "ωB97X-D3(BJ) relaxations of a neutral species, with its vibrations, and its single points in four functionals and with spin–orbit coupling, and its ions at that structure, its Hartree–Fock orbitals and its dipole in small fields, in PySCF, 3 runs (1 to 14 atoms): 6 to 732 s each on 4 vCPUs (AMD EPYC).", "CCSD(T) in a quadruple-zeta basis, in PySCF, 6 runs (1 to 2 atoms): 4 to 38 s each on 4 vCPUs (AMD EPYC, Intel Xeon).", "ωB97X-D3(BJ) relaxations of a cation, with its vibrations, and its single points in four functionals and with spin–orbit coupling, in PySCF, 3 runs (1 to 14 atoms): 4 to 588 s each on 4 vCPUs (AMD EPYC).", "ωB97X-D3(BJ) relaxations of an anion, with its vibrations, and its single points in four functionals and with spin–orbit coupling, in PySCF, 3 runs (1 to 14 atoms): 4 to 656 s each on 4 vCPUs (AMD EPYC).", "CCSD(T) in a quadruple-zeta basis, in PySCF, 6 runs (14 atoms): 559 to 909 s each on 8 vCPUs (AMD EPYC, Intel Xeon)."]}